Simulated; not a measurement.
{"formula": "CaNiP2O7", "space_group": "P-1", "property": "Raman spectrum", "method": {"name": "harmonic modes at Γ, from force constants by displacements in r²SCAN+U, and Raman tensors by perturbation theory in PBEsol, with Placzek's formula for a powder's areas at 532 nm and 300 K, off resonance", "program": "The DFT code, with our own scripts for the modes, their symmetries and their areas", "known_error": "In our tests on 11 magnets with a gap, ten of them with a U, half of 62 measured Raman lines were met within 1.2%, and nine in ten within 3.8%."}, "notes": ["Strongest means of largest area. Widths aren't calculated, and a narrow line may stand taller.", "At third order the DFT code takes a magnet only in a GGA without a U, whose gap is usually far too narrow, and the response may then be several times too large. So the lines' areas, the permittivity and any longitudinal frequency are unsettled, and nothing that rests on them counts as a value.", "Only a few kinds of bond are examined in naming a mode's motion, so it may also stretch others.", "Scattering by magnons is left out.", "The remaining notes are on the crystal's structure and ground state.", "In our tests on oxides of divalent Mn or Ni, the gap in r²SCAN with a U was mostly too narrow, by up to 1.8 eV.", "r²SCAN+U can choose the wrong magnetic order, or give one to a crystal that really has none."], "caution": "Some of these results are doubtful; see the notes after them.", "structure": {"cell": {"a": 6.4, "b": 6.512, "c": 6.576, "alpha": 66.28, "beta": 87.6, "gamma": 82.68}, "sites": [["Ca", "2i", 0.1358, 0.2341, 0.3149], ["Ni", "2i", 0.3532, 0.4003, 0.7215], ["P", "2i", 0.1412, 0.7316, 0.2483], ["P", "2i", 0.3738, 0.8605, 0.8286], ["O", "2i", 0.0303, 0.3923, 0.7901], ["O", "2i", 0.0644, 0.8833, 0.3636], ["O", "2i", 0.2228, 0.8953, 0.0176], ["O", "2i", 0.2715, 0.7056, 0.7535], ["O", "2i", 0.3277, 0.5511, 0.3658], ["O", "2i", 0.3776, 0.1012, 0.656], ["O", "2i", 0.4113, 0.246, 0.0609]], "relaxed_in": "r²SCAN+U (U = 2.4 eV on Ni)", "starting_structure": "a measured one from the Crystallography Open Database"}, "values": {"lines_allowed_by_symmetry": 33, "strongest_line_cm-1": null, "strongest_line_percent_of_area": null, "strongest_line_efficiency_1e-9_per_cm_per_sr": null, "total_efficiency_1e-9_per_cm_per_sr": null, "lines": [{"frequency_cm-1": 85, "symmetry": "Ag", "area_percent_of_strongest": null, "kinetic_energy_and_motion": "Ca 73%, O 23%"}, {"frequency_cm-1": 109, "symmetry": "Ag", "area_percent_of_strongest": null, "kinetic_energy_and_motion": "O 46%, Ni 23%, Ca 23%"}, {"frequency_cm-1": 127, "symmetry": "Ag", "area_percent_of_strongest": null, "kinetic_energy_and_motion": "O 49%, P 24%, Ca 22%"}, {"frequency_cm-1": 138, "symmetry": "Ag", "area_percent_of_strongest": null, "kinetic_energy_and_motion": "O 63%, Ni 21%"}, {"frequency_cm-1": 160, "symmetry": "Ag", "area_percent_of_strongest": null, "kinetic_energy_and_motion": "Ni 41%, O 27%, P 18%"}, {"frequency_cm-1": 174, "symmetry": "Ag", "area_percent_of_strongest": null, "kinetic_energy_and_motion": "O 52%, Ni 28%, P 17%"}, {"frequency_cm-1": 187, "symmetry": "Ag", "area_percent_of_strongest": null, "kinetic_energy_and_motion": "O 47%, Ni 19%, P 18%"}, {"frequency_cm-1": 192, "symmetry": "Ag", "area_percent_of_strongest": null, "kinetic_energy_and_motion": "Ni 68%, O 17%"}, {"frequency_cm-1": 209, "symmetry": "Ag", "area_percent_of_strongest": null, "kinetic_energy_and_motion": "O 66%, P 16%"}, {"frequency_cm-1": 222, "symmetry": "Ag", "area_percent_of_strongest": null, "kinetic_energy_and_motion": "O 76%"}, {"frequency_cm-1": 250, "symmetry": "Ag", "area_percent_of_strongest": null, "kinetic_energy_and_motion": "O 54%, Ca 22%, Ni 21%"}, {"frequency_cm-1": 258, "symmetry": "Ag", "area_percent_of_strongest": null, "kinetic_energy_and_motion": "Ca 42%, O 33%"}, {"frequency_cm-1": 261, "symmetry": "Ag", "area_percent_of_strongest": null, "kinetic_energy_and_motion": "O 68%, Ni 17%; stretches Ni–O"}, {"frequency_cm-1": 281, "symmetry": "Ag", "area_percent_of_strongest": null, "kinetic_energy_and_motion": "O 68%, Ni 16%"}, {"frequency_cm-1": 331, "symmetry": "Ag", "area_percent_of_strongest": null, "kinetic_energy_and_motion": "O 56%, Ca 33%"}, {"frequency_cm-1": 355, "symmetry": "Ag", "area_percent_of_strongest": null, "kinetic_energy_and_motion": "O 84%; bends P₂O₇ groups"}, {"frequency_cm-1": 386, "symmetry": "Ag", "area_percent_of_strongest": null, "kinetic_energy_and_motion": "O 86%; bends P₂O₇ groups"}, {"frequency_cm-1": 408, "symmetry": "Ag", "area_percent_of_strongest": null, "kinetic_energy_and_motion": "O 89%; bends P₂O₇ groups"}, {"frequency_cm-1": 426, "symmetry": "Ag", "area_percent_of_strongest": null, "kinetic_energy_and_motion": "O 96%; bends P₂O₇ groups"}, {"frequency_cm-1": 485, "symmetry": "Ag", "area_percent_of_strongest": null, "kinetic_energy_and_motion": "O 88%; bends P₂O₇ groups"}, {"frequency_cm-1": 521, "symmetry": "Ag", "area_percent_of_strongest": null, "kinetic_energy_and_motion": "O 76%, P 21%; bends P₂O₇ groups"}, {"frequency_cm-1": 544, "symmetry": "Ag", "area_percent_of_strongest": null, "kinetic_energy_and_motion": "O 81%, P 19%; bends P₂O₇ groups"}, {"frequency_cm-1": 563, "symmetry": "Ag", "area_percent_of_strongest": null, "kinetic_energy_and_motion": "O 68%, P 32%; bends P₂O₇ groups"}, {"frequency_cm-1": 583, "symmetry": "Ag", "area_percent_of_strongest": null, "kinetic_energy_and_motion": "O 73%, P 25%; bends P₂O₇ groups"}, {"frequency_cm-1": 616, "symmetry": "Ag", "area_percent_of_strongest": null, "kinetic_energy_and_motion": "O 77%, P 21%; bends P₂O₇ groups"}, {"frequency_cm-1": 757, "symmetry": "Ag", "area_percent_of_strongest": null, "kinetic_energy_and_motion": "O 53%, P 46%; stretches P–O symmetrically"}, {"frequency_cm-1": 938, "symmetry": "Ag", "area_percent_of_strongest": null, "kinetic_energy_and_motion": "O 84%, P 16%; stretches P–O"}, {"frequency_cm-1": 1031, "symmetry": "Ag", "area_percent_of_strongest": null, "kinetic_energy_and_motion": "O 83%, P 17%; stretches P–O"}, {"frequency_cm-1": 1039, "symmetry": "Ag", "area_percent_of_strongest": null, "kinetic_energy_and_motion": "O 76%, P 24%; stretches P–O antisymmetrically"}, {"frequency_cm-1": 1059, "symmetry": "Ag", "area_percent_of_strongest": null, "kinetic_energy_and_motion": "O 64%, P 36%; stretches P–O"}, {"frequency_cm-1": 1083, "symmetry": "Ag", "area_percent_of_strongest": null, "kinetic_energy_and_motion": "O 59%, P 41%; stretches P–O antisymmetrically"}, {"frequency_cm-1": 1132, "symmetry": "Ag", "area_percent_of_strongest": null, "kinetic_energy_and_motion": "O 59%, P 41%; stretches P–O antisymmetrically"}, {"frequency_cm-1": 1193, "symmetry": "Ag", "area_percent_of_strongest": null, "kinetic_energy_and_motion": "O 60%, P 40%; stretches P–O antisymmetrically"}], "optical_modes_by_where_symmetry_allows_them": {"Raman": "33Ag", "infrared": "30Au"}, "mean_electronic_permittivity_in_PBEsol": null}, "ground_state": {"method": "r²SCAN+U", "program": "dft", "energy_above_hull_meV_per_atom": 5, "magnetic_order": "antiferromagnetic"}, "notes_on_the_results": {"notes": ["By the unsettled areas, the line of largest area, at 544 cm⁻¹ and of symmetry Ag, has an efficiency of 36.5 × 10⁻⁹ per cm and steradian, and 7% of the area of all the lines. Together, they have 538 × 10⁻⁹ per cm and steradian.", "The line at 1193 cm⁻¹ is 100% as strong as the strongest, so a small error could make them change places.", "In the vibration at 544 cm⁻¹, with the largest move of an atom taken as 0.1 Å, the first-order changes of length include 0.00 to +0.03 Å for P–O (1.50 to 1.61 Å long, and changing most at 1.61), +0.01 to +0.06 Å for Ni–O (2.07 to 2.15 Å long, and changing most at 2.10) and −0.09 to +0.03 Å for Ca–O (2.28 to 2.67 Å long, and changing most at 2.36).", "For the three strongest lines by the unsettled areas, the sites with at least 15% of the kinetic energy are: O1 (27%) in the Ag line at 544 cm⁻¹; O2 (54%) and P1 (40%) in the Ag line at 1193 cm⁻¹; O1 (22%) in the Ag line at 355 cm⁻¹. An element's sites are numbered in the structure's order.", "With a least direct gap of only 1.42 eV in PBEsol, the Raman strengths are rough, and in our test a gap of 1.2 eV gave ZnO the wrong strongest line. They grow fast as a gap narrows, so any error in the gap shows in them, and a laser of 2.33 eV that is near the real gap, or above it, gives other strengths, by resonance.", "A separate calculation of its harmonic spectrum, by frozen waves, found no imaginary mode at its own wavevectors."]}, "run_times": {"this_property": ["r²SCAN+U finite-difference Γ-point phonons with their ground state (44 atoms, 24 k-points, spin-polarised): 2.6 h on 16 vCPUs (AMD EPYC).", "PBEsol single point, 2 runs (44 atoms, spin-polarised): 14 s (24 k-points) and 48 s (96 k-points) on 16 vCPUs (AMD EPYC).", "PBEsol DFPT Raman tensors and χ⁽²⁾ with their ground state (44 atoms, 36 k-points, 4×4×4 k-mesh for the field's response in a reduced basis, spin-polarised): 76 min on 32 vCPUs (AMD EPYC).", "PBEsol single point with band energies, 2 runs (44 atoms, 96 k-points, spin-polarised): 90 s (bands at 74 k-points) and 92 s (bands at 91 k-points) on 16 vCPUs (AMD EPYC).", "Together these used 83 vCPU-hours."]}}